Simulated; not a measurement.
{"formula": "Ag6PdF8", "space_group": "P-31m", "property": "effective masses", "method": {"name": "r²SCAN without spin–orbit coupling or phonons, as the bare bands' conductivity masses, averaged over each edge's carriers at 300 K", "program": "The DFT code and BoltzTraP2 26.3.1", "known_error": "We have no test on magnets or on bands as narrow as its holes', whose masses depend strongly on the functional, and whose real carriers often hop as small polarons."}, "notes": ["A carrier's mass is the harmonic mean over directions.", "The distance to the next band is the least at one k-point, among the states within 0.1 eV of the edge.", "Spin–orbit coupling splits a degenerate valence top, and can make the holes' density-of-states mass lighter.", "The moments are held in their order, which a real crystal may have lost at 300 K. Another order, even of nearly the same energy, can halve or double a heavy mass.", "The remaining notes are on the crystal's structure and ground state.", "r²SCAN can choose the wrong magnetic order, or give one to a crystal that really has none."], "caution": "Some of these results are doubtful; see the notes after them.", "structure": {"cell": {"a": 7.155, "c": 4.918}, "sites": [["Ag", "6k", 0.3949, 0, 0.2622], ["Pd", "1a", 0, 0, 0], ["F", "2d", "1/3", "2/3", 0.5], ["F", "6k", 0.2629, 0, 0.7752]], "relaxed_in": "r²SCAN", "starting_structure": "a calculated one from the Alexandria database"}, "values": {"electron_mass_mₑ": 0.45, "electron_masses_by_direction_mₑ": {"in the ab plane": 0.42, "along c": 0.53}, "electron_density_of_states_mass_mₑ": 0.45, "effective_density_of_conduction_states_at_300_K_per_cm3": 7.5e+18, "distance_to_the_next_conduction_band_of_its_spin_eV": 1.21, "hole_mass_mₑ": 18, "hole_masses_by_direction_mₑ": {"in the ab plane": 20, "along c": 16}, "hole_density_of_states_mass_mₑ": 19, "effective_density_of_valence_states_at_300_K_per_cm3": 2.1e+21, "distance_to_the_next_valence_band_of_its_spin_eV": 0.0}, "ground_state": {"method": "r²SCAN", "program": "dft", "energy_above_hull_meV_per_atom": 52, "magnetic_order": "antiferromagnetic"}, "notes_on_the_results": {"notes": ["Two bands of one spin meet at the valence top, to within 5 meV.", "The gap of these bands, 0.68 eV, is well under HSE06's, 2.10, so their edges may be other states than the real ones, or have other shapes.", "The magnetic cell is twice as large as the crystal's primitive cell. That folds the bands, so the next band can be the same one, brought from another wavevector.", "The remaining notes are on the crystal's structure and ground state.", "The crystal's relaxation began in space group P-3 with 15 atoms in the primitive cell, and ended within 0.03 Å of the higher symmetry of space group P-31m.", "Without a U, the gap in r²SCAN of a compound with moments on an open d shell can be several times too narrow."]}, "run_times": {"this_property": ["r²SCAN single point with band energies, 7 runs (30 atoms, 81 k-points, spin-polarised): from 23 s (bands at 28 k-points) to 1.7 min (bands at 160 k-points) on 16 vCPUs (AMD EPYC), summing to 8.5 min.", "BoltzTraP2, band interpolation and Boltzmann transport (30 atoms, 30 bands, 202 irreducible k-points): 8 s on 4 vCPUs (AMD EPYC).", "Together these used 2.3 vCPU-hours."]}}